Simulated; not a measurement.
{"formula": "Zr2Rh2Cu2InAl", "space_group": "P-4m2", "property": "orbital make-up of the electronic states", "method": {"name": "r²SCAN, with Löwdin's projections of the states", "program": "our DFT code", "known_error": "In our tests on 61 crystals, our DFT code and VASP agreed within 0.05 eV on a centre and 1 point on a share nine times in ten, but another choice of orbitals often changes a share by 10 to 60% of itself, and typically moves a centre by 0.1 eV, or by 0.3 for an early metal's d and 0.7 for a metal's p."}, "notes": ["Our DFT code projects the states on free atoms' orbitals, made orthogonal by Löwdin's method, and our own script averages over energy, so counts and shares are approximate.", "A shell's centre is the mean energy of the middle 80% of its filled states, over all its element's atoms, and its marks are the means around their 10% and 90% points. Its count includes its share of the bonds, so a formally empty shell has one too.", "Energies are from the Fermi level, and states are counted down to −12 eV, or −17 for Zr 4d, In 5s, In 5p and Al 3p. A shell may have gaps between its marks, so its centre is a mean and needn't be a level. Weight in a distant band can pull a mark far out, and the centre too.", "Densities of states are of both spins, and are converged to about 5%, except beside narrow peaks and in dips. Those at the Fermi level are averaged over about 0.1 eV, so beside a steep edge they take in its tail.", "The rest of the states lies in shells that aren't named, such as most elements' outer s, or in no orbital, as between the atoms. Most metals' empty p shells aren't projected on, so their neighbours' counts and shares take in part of that weight.", "These states are calculated without spin–orbit coupling, which would split In 5p."], "values": {"filled_shells": {"Zr 4d": {"electrons_per_atom": 3.1, "centre_eV": -2.59, "lower_mark_eV": -5.4, "upper_mark_eV": -0.3}, "Rh 4d": {"electrons_per_atom": 8.4, "centre_eV": -2.69, "lower_mark_eV": -4.3, "upper_mark_eV": -1.2}, "Cu 3d": {"electrons_per_atom": 9.7, "centre_eV": -3.38, "lower_mark_eV": -4.1, "upper_mark_eV": -2.3}, "In 5s": {"electrons_per_atom": 1.1, "centre_eV": -6.52, "lower_mark_eV": -8.1, "upper_mark_eV": -2.0}, "In 5p": {"electrons_per_atom": 2.5, "centre_eV": -3.02, "lower_mark_eV": -5.5, "upper_mark_eV": -0.5}, "Al 3p": {"electrons_per_atom": 2.5, "centre_eV": -3.12, "lower_mark_eV": -5.4, "upper_mark_eV": -0.5}}, "states_at_the_fermi_level_per_eV_per_atom": 0.64, "mean_states_per_eV_per_atom_in_ranges_from_the_fermi_level": {"−1.5 to 0 eV": 0.56, "−0.3 to 0 eV": 0.69, "0 to 0.3 eV": 0.62, "0 to 1.5 eV": 0.33}, "shares_at_the_fermi_level_percent": {"Zr 4d": 44, "Rh 4d": 20, "Cu 3d": 10, "Al 3p": 10, "In 5p": 9, "the rest": 8}, "states_at_the_fermi_level_per_eV_per_atom_of_its_element": {"Zr 4d": 1.13, "Rh 4d": 0.51, "Cu 3d": 0.25, "In 5s": 0.024, "In 5p": 0.46, "Al 3p": 0.49}}, "structure": {"cell": {"a": 4.482, "c": 6.411}, "sites": [["Zr", "1a", 0, 0, 0], ["Zr", "1c", 0.5, 0.5, 0.5], ["Rh", "2g", 0, 0.5, 0.2673], ["Cu", "2g", 0, 0.5, 0.7343], ["In", "1b", 0.5, 0.5, 0], ["Al", "1d", 0, 0, 0.5]], "relaxed_in": "r²SCAN", "starting_structure": "a calculated one from the Open Quantum Materials Database"}, "ground_state": {"method": "r²SCAN", "program": "our DFT code", "energy_above_hull_meV_per_atom": 72, "magnetic_order": "none"}, "notes_on_the_results": {"notes": ["Within 1.5 eV of the Fermi level the density of states, per eV and atom and averaged over about 0.1 eV, is highest (0.77) at −0.90 eV. It stays above half of that from −1.13 to +0.42 eV. Within 1.5 eV of the Fermi level it is lowest (0.14) at +0.60 eV."]}, "run_times": {"this_property": ["Our DFT code, r²SCAN single point with density of states (8 atoms, 384 k-points, 2,250-point k-mesh for the density of states): 26 s on 16 vCPUs (AMD EPYC)."]}}